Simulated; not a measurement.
{"formula": "CoRh3Ir12", "space_group": "P4/mmm", "property": "orbital make-up of the electronic states", "method": {"name": "r²SCAN, with Löwdin's projections of the states", "program": "our DFT code", "known_error": "In our tests on 61 crystals, our DFT code and VASP agreed within 0.05 eV on a centre and 1 point on a share nine times in ten, but another choice of orbitals often changes a share by 10 to 60% of itself, and typically moves a centre by 0.1 eV, or by 0.3 for an early metal's d and 0.7 for a metal's p."}, "notes": ["Our DFT code projects the states on free atoms' orbitals, made orthogonal by Löwdin's method, and our own script averages over energy, so counts and shares are approximate.", "A shell's centre is the mean energy of the middle 80% of its filled states, over all its element's atoms, and its marks are the means around their 10% and 90% points. Its count includes its share of the bonds, so a formally empty shell has one too.", "Energies are from the Fermi level, and states are counted down to −12 eV. A shell may have gaps between its marks, so its centre is a mean and needn't be a level. Weight in a distant band can pull a mark far out, and the centre too.", "Densities of states are of both spins, and are converged to about 5%, except beside narrow peaks and in dips. Those at the Fermi level are averaged over about 0.1 eV, so beside a steep edge they take in its tail.", "The rest of the states lies in shells that aren't named, such as most elements' outer s, or in no orbital, as between the atoms. Most metals' empty p shells aren't projected on, so their neighbours' counts and shares take in part of that weight.", "These states are calculated without spin–orbit coupling, which would split Ir 5d.", "The remaining notes are on the crystal's structure and ground state.", "r²SCAN puts the magnetic metals Cr, Fe and Co too low in energy beside many of their compounds, so one that has been made can seem unstable, most of all where that element is among its competing phases.", "r²SCAN can give a metal moments that are too large, or that the real one lacks, and can choose the wrong order."], "structure": {"cell": {"a": 3.822, "c": 15.27}, "sites": [["Co", "1a", 0, 0, 0], ["Rh", "1b", 0, 0, 0.5], ["Rh", "2g", 0, 0, 0.2485], ["Ir", "1c", 0.5, 0.5, 0], ["Ir", "1d", 0.5, 0.5, 0.5], ["Ir", "2h", 0.5, 0.5, 0.2488], ["Ir", "4i", 0, 0.5, 0.1228], ["Ir", "4i", 0, 0.5, 0.374]], "relaxed_in": "r²SCAN", "starting_structure": "a calculated one from the Alexandria database"}, "values": {"filled_shells": {"Co 3d": {"electrons_per_atom": 7.6, "centre_eV": -2.88, "lower_mark_eV": -5.3, "upper_mark_eV": -0.7}, "Rh 4d": {"electrons_per_atom": 8.1, "centre_eV": -3.62, "lower_mark_eV": -6.6, "upper_mark_eV": -1.0}, "Ir 5d": {"electrons_per_atom": 7.8, "centre_eV": -3.8, "lower_mark_eV": -6.7, "upper_mark_eV": -0.9}}, "states_at_the_fermi_level_per_eV_per_atom": 0.89, "mean_states_per_eV_per_atom_in_ranges_from_the_fermi_level": {"−1.5 to 0 eV": 1.01, "−0.3 to 0 eV": 0.93, "0 to 0.3 eV": 1.01, "0 to 1.5 eV": 1.05}, "shares_at_the_fermi_level_percent": {"Ir 5d": 72, "Rh 4d": 17, "Co 3d": 6, "the rest": 5}, "states_at_the_fermi_level_per_eV_per_atom_of_its_element": {"Co 3d": 0.86, "Rh 4d": 0.82, "Ir 5d": 0.85}}, "ground_state": {"method": "r²SCAN", "program": "our DFT code", "energy_above_hull_meV_per_atom": 19, "magnetic_order": "antiferromagnetic"}, "notes_on_the_results": {"notes": ["Within 1.5 eV of the Fermi level the density of states, per eV and atom and averaged over about 0.1 eV, is highest (1.34) at +0.60 eV. Within 1.5 eV of the Fermi level it is lowest (0.51) at the upper end of that range."]}, "run_times": {"this_property": ["Our DFT code, r²SCAN single point with density of states (32 atoms, 135 k-points, 765-point k-mesh for the density of states, spin-polarised): 11 min on 16 vCPUs (Intel Xeon)."]}}